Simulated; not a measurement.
{"property": "XPS core-level shifts at a defect", "host": "monoclinic HfO₂", "formula": "HfO2", "space_group": "P2_1/c", "defect": "In on a site of Hf next to an interstitial H", "symbol": "In_Hf–H_i(0)", "charge": 0, "series": ["Core-level shifts of In in monoclinic HfO₂", "Core-level shifts of the host's atoms around a guest on a site of Hf next to an interstitial H in monoclinic HfO₂"], "method": "Every value is calculated by DFT, and not measured, in the plane-wave PAW program VASP 6.6.1. The cell has 144 sites, on a lattice from r²SCAN in our DFT code, with one mean-value k-point, a cutoff of 410 eV and the PAW files H, Hf_sv_GW, In_d and O. The start is the lowest state of this charge in an earlier search of many sites, shapes and spins, in r²SCAN and HSE06. Its relaxation is in the meta-GGA r²SCAN, as a closed shell. That state's bonds, charges and core levels are used to choose at most three atoms, within 5.5 Å of the defect. On that structure, r²SCAN, the screened hybrid HSE06 and the GGA PBEsol give each one's binding energy as the difference of two total energies (ΔSCF), without and with a whole core hole. Its electron leaves the cell, the valence electrons relax, and the atoms and the other core electrons are held. The hole has no spin, and there is no spin–orbit coupling. Such an energy holds a constant of the PAW file, so only its shift is given, from a reference in the same supercell. Our own code aligns each cell with the perfect one by its far atoms' core levels, and takes out the potential of a charged defect's images, as Kumagai and Oba's point charges (Phys. Rev. B 89, 195205) in the crystal's calculated static permittivity. Bader charges are from critic2, with the smooth valence density summed in the whole density's basins, so they can differ from all-electron ones. The warm-ups start from neutral atoms' density, which in a charged cell draws a harmless warning from VASP's mixer (BRMIX).", "definitions": "A positive shift is to a higher binding energy. It's that between two peaks of one sample, with one Fermi level, in the limit of few defects. A defect that moves the Fermi level also moves all the peaks together, which isn't counted. A charged defect's own potential is counted, with no screening by free carriers or by a nearby defect of the other sign. The initial-state part is from the Kohn–Sham core level in the ground state, and the screening part is the rest, which is negative where the electrons screen the hole better than at the reference. The final state is the one that an SCF with a closed shell reached, and there are no satellites, widths or intensities. Few atoms lie beside a dilute defect, so a shift doesn't show that its peak could be seen. A small v is a vacancy.", "lab_check": "This method missed its lab check, whose mark was a mean miss of 25%. On 36 shifts of a host's atom with one or two known bonds changed, r²SCAN's mean miss was 0.63 eV, or 56% of the measured shifts' mean size (59% in HSE06 and 52% in PBEsol). Of the 34 that were measured at 0.3 eV or more, it gave 33 the right sign and 1 almost no shift, but it gave the smaller shift of Si–H in silicon the wrong sign. All are lines of O, C, Si, Ge or As, so no metal's line was checked, and none was measured at a lone defect in a bulk crystal. They are of the same bond at a surface, at an interface or in a film, where its strain, screening and charge differ. Our shift was too large in 13 of the 14 where our defect was charged (mostly O–H), and too small in 15 of the 22 where it was neutral. On 6 shifts between two forms of a guest, mostly in heavily doped or implanted samples, r²SCAN's mean miss was 2.55 eV (89%), with every sign right. Most of that miss is from two shifts in SiO₂ between forms of opposite charge, which it made about 2.5 times too large.", "known_error": "In our tests in r²SCAN, a cell about twice as large moved 35 shifts at 16 charged defects by a mean 0.02 eV (1.5% of their mean size) and at most 0.08, and 12 shifts at 6 neutral ones by a mean 0.04 eV (6%) and at most 0.15, at a deep defect in silicon. A cutoff of 600 eV with harder PAW files for the light elements moved 20 shifts by a mean 0.01 eV (0.7%). Like atoms' core levels in the perfect cells differ by up to 0.04 eV, and mostly by under 0.01, so a shift of under 0.1 eV means little. Searching 61 defects again, with three times the random moves, found a lower state at 7 of their 183 stable charges (4%).", "notes": ["H has no core level."], "lines": [{"line": "In 3d", "atom": "In2", "which": "the defect's own In", "neighbours_in_r²SCAN": "7 O at 2.09 to 2.38 Å", "Bader_charge_in_r²SCAN_e": 2.01, "against": "the line of In_Hf(-1) in the same crystal", "shift_eV": {"r²SCAN": 0.4, "HSE06": 0.41, "PBEsol": 0.37}, "agreement_between_methods": "The three methods agree on the sign. They span 0.04 eV, or 10% of their mean size.", "parts_in_r²SCAN_eV": {"initial_state": 0.38, "screening": 0.02}, "alignment_and_images_included_in_r²SCAN_eV": 0.2, "reference_sites_in_r²SCAN": [{"neighbours": "7 O at 2.10 to 2.39 Å", "Bader_charge_e": 2.01}]}, {"line": "O 1s", "atom": "O3", "which": "an O that is bonded to H, and is on or near a site of its own, 1.0 Å from the nearest part of the defect", "neighbours_in_r²SCAN": "1 H at 0.98 Å, 2 Hf at 2.16 to 2.25 Å and 1 In at 2.22 Å", "Bader_charge_in_r²SCAN_e": -1.32, "against": "the line of O on the same kind of site in the perfect crystal", "shift_eV": {"r²SCAN": 2.19, "HSE06": 2.22, "PBEsol": 2.0}, "shift_from_the_mean_line_of_all_its_sites_eV": {"r²SCAN": 1.95, "HSE06": 1.96, "PBEsol": 1.77}, "agreement_between_methods": "The three methods agree on the sign. They span 0.22 eV, or 10% of their mean size.", "parts_in_r²SCAN_eV": {"initial_state": 1.55, "screening": 0.64}, "alignment_and_images_included_in_r²SCAN_eV": 0.02, "reference_sites_in_r²SCAN": [{"share": 0.5, "neighbours": "4 Hf at 2.14 to 2.25 Å", "Bader_charge_e": -1.35, "shift_from_the_mean_eV": 0.24}, {"is_this_atom's": true, "share": 0.5, "neighbours": "3 Hf at 2.04 to 2.14 Å", "Bader_charge_e": -1.29, "shift_from_the_mean_eV": -0.24}]}, {"line": "O 1s", "atom": "O8", "which": "of the O at and around the defect, the one with the largest negative initial-state shift, which is on or near a site of its own, 2.2 Å from the nearest part of the defect", "neighbours_in_r²SCAN": "2 Hf at 2.01 to 2.03 Å and 1 In at 2.23 Å", "Bader_charge_in_r²SCAN_e": -1.29, "against": "the line of O on the same kind of site in the perfect crystal", "shift_eV": {"r²SCAN": -0.33, "HSE06": -0.35, "PBEsol": -0.33}, "shift_from_the_mean_line_of_all_its_sites_eV": {"r²SCAN": -0.58, "HSE06": -0.61, "PBEsol": -0.56}, "agreement_between_methods": "The three methods agree on the sign. They span 0.02 eV, or 6% of their mean size.", "parts_in_r²SCAN_eV": {"initial_state": -0.26, "screening": -0.07}, "alignment_and_images_included_in_r²SCAN_eV": 0.02, "reference_sites_in_r²SCAN": [{"share": 0.5, "neighbours": "4 Hf at 2.14 to 2.25 Å", "Bader_charge_e": -1.35, "shift_from_the_mean_eV": 0.24}, {"is_this_atom's": true, "share": 0.5, "neighbours": "3 Hf at 2.04 to 2.14 Å", "Bader_charge_e": -1.29, "shift_from_the_mean_eV": -0.24}]}], "structure_in_r²SCAN": {"shape": "One H lies between the sites, with 1 O at 0.98 Å. One In lies on a 7-fold site of Hf, with 7 O at 2.09 to 2.38 Å and 1 H at 2.59 Å. Those two atoms are 2.59 Å apart.", "largest_force_eV_per_Å": 0.03, "triplet_above_the_closed_shell_at_this_structure_and_k_point_eV": 4.7, "nearest_and_most_shifted_atoms": {"columns": "atom, x, y and z (Å from the defect's middle), Bader charge (e), and initial-state shift (eV; Hf 4f, In 3d and O 1s) from its own site in the perfect crystal, or for one of the defect's own atoms from its reference", "rows": ["H1 0.370 1.241 -0.059 +0.64 –", "In2 -0.370 -1.241 0.060 +2.01 +0.38", "O3 0.786 0.534 -0.589 -1.32 +1.55", "O4 1.381 2.928 0.302 -1.31 +0.14", "O5 1.484 -2.178 0.287 -1.28 -0.14", "O6 -1.032 -2.638 -1.430 -1.33 -0.07", "O7 -1.477 -2.746 1.249 -1.33 -0.07", "O8 0.428 -0.451 1.984 -1.29 -0.26", "O9 -1.958 0.001 1.030 -1.35 -0.24", "O10 -0.962 2.582 -1.391 -1.36 +0.05", "Hf11 2.708 1.514 -0.420 +2.63 +0.19", "O12 -1.470 -0.039 -1.678 -1.34 -0.21", "O13 -1.384 2.490 1.210 -1.36 +0.02", "Hf14 0.071 1.063 -2.651 +2.64 +0.10", "O15 1.839 2.110 -2.298 -1.30 +0.00", "Hf16 -0.335 4.071 0.016 +2.65 +0.03", "O17 3.722 2.528 1.205 -1.35 +0.16", "O18 -0.554 2.514 -4.012 -1.35 +0.14", "O19 4.176 2.611 -1.403 -1.34 +0.19"]}, "references": {"In_Hf(-1)": "One In lies on a 7-fold site of Hf, with 7 O at 2.10 to 2.39 Å."}, "primitive_cell_Å": ["5.1136 0.0000 -0.0068", "0.0000 5.1816 0.0000", "-0.8647 0.0000 5.2237"], "supercell_matrix": [[-1, 2, -1], [1, 2, 1], [2, -1, -1]], "nearest_image_Å": 12.4}, "run_times": ["r²SCAN relaxation in VASP, with core levels and a triplet's single point, 2 runs (144 to 145 atoms): 974 to 991 s each on 16 vCPUs (AMD EPYC).", "r²SCAN relaxation of the perfect cell in VASP, with core levels and Bader charges (144 atoms): 341 s on 16 vCPUs (AMD EPYC).", "r²SCAN single point in VASP, and its Bader charges in critic2, 3 runs (144 to 145 atoms): 274 to 371 s each on 16 vCPUs (AMD EPYC).", "r²SCAN single points without a core hole and with each, in VASP, from a semilocal warm-up, 3 runs (144 to 145 atoms): 608 to 891 s each on 16 vCPUs (AMD EPYC).", "HSE06 single point without a core hole, in VASP, from a semilocal warm-up, 3 runs (144 to 145 atoms): 1,096 to 1,712 s each on 16 vCPUs (AMD EPYC, Intel Xeon).", "HSE06 single point with a core hole, in VASP, from a semilocal warm-up, 6 runs (144 to 145 atoms): 1,254 to 1,946 s each on 16 vCPUs (AMD EPYC, Intel Xeon).", "PBEsol single points without a core hole and with each, in VASP, from a semilocal warm-up, 3 runs (144 to 145 atoms): 286 to 825 s each on 16 vCPUs (AMD EPYC).", "PBEsol single point without a core hole, in VASP, from a semilocal warm-up (144 atoms): 222 s on 16 vCPUs (AMD EPYC)."]}